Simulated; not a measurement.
{"formula": "ZnVAlO4", "space_group": "I4_1/amd", "property": "random alloy", "of": {"alloy": "Zn(V1-xAlx)2O4", "x": 0.5}, "method": {"name": "r²SCAN+U (U = 1 eV on V) on a special quasirandom cell of 56 atoms, at 0 K and without the entropy of mixing; the gap is HSE06's without spin–orbit coupling, from that cell's highest filled level to its lowest empty one", "program": "The DFT code, and icet 4.0 for the arrangement", "known_error": "In our tests on seven magnetic oxides of Ti or V, HSE06's gap was 0.9 to 2.2 eV wider than the measured one."}, "notes": ["The gap is that of one small arrangement, whose outermost levels may lie on a few atoms, so it can differ in a larger cell.", "r²SCAN+U can choose the wrong magnetic order for an end member, or give one to a crystal that really has none.", "The distances are means over each shared site's 6 nearest atoms.", "The formation energy is relative to hcp Zn, fcc Al, V's fitted energy and O₂'s fitted energy."], "structure": {"origin_choice": 2, "cell": {"a": 5.844, "c": 8.233}, "sites": [["Zn", "4a", 0, 0.75, 0.125], [{"V": 0.5, "Al": 0.5}, "8d", 0, 0, 0.5], ["O", "16h", 0, 0.0251, 0.262]], "relaxed_in": "r²SCAN+U", "starting_structure": "one between the relaxed ZnV2O4 and ZnAl2O4, both begun in the structure of ZnV2O4, which is a measured one from the Crystallography Open Database"}, "values": {"band_gap_eV": 2.9, "mixing_energy_meV_per_atom": 15.0, "interaction_parameter_eV_per_shared_site": 0.21, "formation_energy_eV_per_atom": -2.645, "net_spin_moment_μB_per_atom": 0.0, "mean_sizes_of_spin_moments_in_atomic_spheres_μB": {"V": 1.51}, "density_g_per_cm3": 4.9, "volume_Å3_per_atom": 10.04, "volume_above_vegards_law_percent": 0.3, "mean_nearest_neighbour_distances_Å": {"V–O": 2.02, "Al–O": 1.92}}, "ground_state": {"method": "r²SCAN+U", "program": "dft", "energy_above_hull_meV_per_atom": 15}, "notes_on_the_results": {"notes": ["The cell's spins were started in the antiferromagnetic order that was found for ZnV2O4, with its ions' orbitals filled as in the end members. No other start was tried, so a lower state may exist, and a real alloy's spins may be disordered. The mixing energy is taken from each end member's own lowest state, which for ZnAl2O4 has no moments.", "The structure is the supercell's average, in ZnV2O4's symmetry, and the atoms lie up to 0.13 Å from its sites. A learned potential took the relaxation's first steps, and DFT finished it."]}, "run_times": {"this_property": ["r²SCAN+U single point (14 atoms, 4×4×4 k-mesh, spin-polarised): 6 s on 4 vCPUs (AMD EPYC 9R45).", "r²SCAN+U search for the lowest filling of the orbitals, 3 runs (spin-polarised, light settings): from 15 s (28 atoms, 8 k-points) to 2.3 min (14 atoms, 16 k-points) on 4 vCPUs (Intel Xeon), summing to 4.6 min.", "r²SCAN+U single point, 15 runs: from 5 s (14 atoms, 4×4×4 k-mesh, light settings) to 64 s (14 atoms, 4×4×4 k-mesh, spin-polarised) on 4 vCPUs, summing to 6.3 min.", "r²SCAN+U single point (28 atoms, 32 k-points, spin-polarised, light settings): 12 s on 16 vCPUs (AMD EPYC).", "r²SCAN+U relaxation, 3 runs (14 atoms, 5×5×5 k-mesh, spin-polarised): from 17 s (3 steps) to 49 s (10 steps) on 4 vCPUs (Intel Xeon), summing to 1.8 min.", "r²SCAN+U relaxation, 2 runs (spin-polarised, 2 steps): 4 s (14 atoms, 288 k-points) and 4 s (28 atoms, 150 k-points) on one H100 GPU.", "r²SCAN+U relaxation (28 atoms, 36 k-points, spin-polarised, 9 steps): 30 s on 16 vCPUs (Intel Xeon).", "r²SCAN+U single point with band energies, 3 runs (28 atoms, 150 k-points, spin-polarised): from 41 s (bands at 10 k-points) to 87 s (bands at 54 k-points) on 4 vCPUs (AMD EPYC 9R45), summing to 2.9 min.", "The learned potential PET-MAD, first guess at the structure, which DFT may not use (28 atoms): 21 s on 4 vCPUs (AMD EPYC).", "r²SCAN single point, 4 runs: from 7 s (14 atoms, 7×7×7 k-mesh) to 26 s (28 atoms, 36 k-points, spin-polarised) on 4 vCPUs (AMD EPYC), summing to 66 s.", "r²SCAN relaxation, 3 runs (28 atoms, 36 k-points): from 7 s (2 steps) to 11 s (6 steps) on 16 vCPUs (AMD EPYC), summing to 28 s.", "r²SCAN single point with band energies, 2 runs (14 atoms, 7×7×7 k-mesh): 6 s (bands at 2 k-points) and 7 s (bands at 32 k-points) on 4 vCPUs (AMD EPYC).", "The learned potential PET-OMat, relaxations of the shaken end members, with the choice of their supercell (56 atoms): 42 s on 4 vCPUs (AMD EPYC).", "icet and the learned potential PET-OMat, search for a special quasirandom structure, and its relaxation to start DFT from (56 atoms): 47 s on 4 vCPUs (AMD EPYC).", "r²SCAN+U relaxation, unconverged (56 atoms, 3×3×3 k-mesh, spin-polarised, 6 steps): 5.7 min on 16 vCPUs (AMD EPYC).", "r²SCAN+U relaxation (56 atoms, 3×3×3 k-mesh, spin-polarised, 5 steps): 2.8 min on 16 vCPUs (AMD EPYC).", "r²SCAN+U single point (56 atoms, 96 k-points, spin-polarised): 5.7 min on 16 vCPUs (AMD EPYC).", "r²SCAN+U single point with band energies, 2 runs (56 atoms, 96 k-points, spin-polarised): 5.3 min (bands at 14 k-points) and 7.7 min (bands at 97 k-points) on 16 vCPUs (AMD EPYC).", "HSE06 single point (56 atoms, 18 k-points, spin-polarised): 3.5 min on 32 vCPUs (AMD EPYC).", "Together these used 11 vCPU-hours and 8 s of an H100.", "Its runs, timed or not, include those on its pure end members."]}}